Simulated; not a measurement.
{"formula": "MnF2", "space_group": "P4_2/mnm", "property": "the optical frequencies, with the atoms that move in each", "method": {"name": "lattice dynamics at Γ, starting from the crystal as relaxed in PBE+U (U = 3.9 eV on Mn)", "program": "our DFT code", "run_in": "PBE+U", "as_run": ["Our DFT code calculated the vibrations at Γ by perturbation theory in PBE+U, for the relaxed crystal, in its magnetic order."], "in_general": "The harmonic frequencies at the zone centre of the primitive cell are calculated in the ground state's own method and magnetic order, for a metal or an insulator. They leave out the longitudinal shift, anharmonicity and the rest of the zone, so they can't show that a crystal is stable. Against 15 or more crystals' measurements, r²SCAN's and HSE06's highest frequency was typically 2 or 3% off, more if soft. Our DFT code gives the force constants, or VASP the forces on displaced atoms, from which our own scripts take them. The scripts impose the crystal's symmetry and the acoustic sum rule, and find the modes."}, "notes": ["Our DFT code calculated the vibrations at Γ by perturbation theory in PBE+U, for the relaxed crystal, in its magnetic order."], "values": {"lowest_optical_vibration_at_Γ_in_cm⁻¹": 66, "highest_vibration_at_Γ_without_the_longitudinal_shift_in_cm⁻¹": 443}, "structure": {"cell": {"a": 4.986, "c": 3.364}, "sites": [["Mn", "2a", 0, 0, 0], ["F", "4f", 0.3054, 0.3054, 0]], "relaxed_in": "PBE+U (U = 3.9 eV on Mn)", "starting_structure": "a measured one from the Crystallography Open Database"}, "notes_on_the_results": {"notes": ["Optical vibrations at Γ in cm⁻¹, each with the element that has the largest share of its kinetic energy: 66 (100% F), 115 (79% Mn), 151 (×2, 73% F), 215 (100% F), 219 (×2, 100% F), 237 (×2, 98% Mn), 260 (59% F), 297 (79% F), 304 (100% F), 320 (×2, 83% F), 443 (100% F). In a polar crystal these are the transverse frequencies.", "Each element's frequency in cm⁻¹, if one of its atoms moved in every primitive cell, all in step, with the other atoms held, as a root mean square over sites and directions: Mn 189 and F 251. That leaves out the forces between an atom and its own copies, the nearest 3.4 Å away, so an atom that moved alone could be far faster. The root mean square of all the frequencies at Γ, with the three acoustic ones as zero, is 232 cm⁻¹."]}, "run_times": {"this_calculation": ["Our DFT code, PBE+U DFPT Γ-point phonons with their ground state (6 atoms, 175 k-points, spin-polarised): 25 s on 16 vCPUs (Intel Xeon)."]}}